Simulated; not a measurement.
{"formula": "BaLaMg2Co", "space_group": "P4/mmm", "property": "magnetic ground state among collinear orders", "method": {"name": "r²SCAN", "program": "dft", "known_error": "On metals of V to Ni other than oxides and halides in our tests, it told rightly whether a magnet has a net moment or is an antiferromagnet in 82 of 96, made strong magnets' net moments 14% too large on average, and gave moments to 13 of 22 that have no magnetic order. Its competing phases and elements may have used any of our builds. Put on one zero, their energies agreed within 0.13 meV per atom in nine of ten, but about one magnetic run in fifty ended in another state."}, "notes": ["The moments are spins alone, and a site's is that within a sphere whose radius is about 0.4 of its atom's shortest bond.", "r²SCAN puts the magnetic metals Cr, Fe and Co too low in energy beside many of their compounds, so one that has been made can seem unstable, most of all where that element is among its competing phases.", "Plain r²SCAN's moments in the antiferromagnetic metals that we tested were about right where the measured ones are large, but 1 to 2 μB too high where those are about 2 μB or less. Plain r²SCAN also gives moments, small or large, to many metals that have no magnetic order."], "caution": "Some of these results are doubtful; see the notes after them.", "structure": {"cell": {"a": 5.37, "c": 5.005}, "sites": [["Ba", "1a", 0, 0, 0], ["La", "1c", 0.5, 0.5, 0], ["Mg", "2e", 0, 0.5, 0.5], ["Co", "1d", 0.5, 0.5, 0.5]], "relaxed_in": "r²SCAN", "starting_structure": "a calculated one from the Alexandria database"}, "values": {"magnetic_order": "antiferromagnetic", "kind_of_order_is_decided_in_this_method": true, "net_moment_μB_per_formula_unit": 0.0, "site_moments_μB": {"Co": [0.68, -0.68]}, "list_of_orders": [{"order": "the ground state's order (spins opposed in all of the Co–Co pairs at 4.99 Å and all at 5.34 Å)", "energy_meV_per_magnetic_atom": -13.8}, {"order": "spins opposed in none of the Co–Co pairs at 4.99 Å and all at 5.34 Å (0.5 μB on Co)", "energy_meV_per_magnetic_atom": -3.8}, {"order": "spins opposed in all of the Co–Co pairs at 4.99 Å and half at 5.34 Å (0.5 μB on Co)", "energy_meV_per_magnetic_atom": -2.4}, {"order": "spins opposed in none of the Co–Co pairs at 4.99 Å and half at 5.34 Å (0.4 μB on Co)", "energy_meV_per_magnetic_atom": -1.3}, {"order": "parallel spins (0.1 μB on Co)", "energy_meV_per_magnetic_atom": 0}]}, "ground_state": {"method": "r²SCAN", "program": "dft", "energy_above_hull_meV_per_atom": 87}, "notes_on_the_results": {"notes": ["By their coarse meshes of k-points, the list's energies can be several meV off.", "Spins are opposed in all of the Co–Co pairs at 5.00 Å and in all at 5.37 Å. The spins form alternating (111) layers, 3.0 Å apart. Only some starts reach its moments, and DFT often gives such a metal moments that the real one lacks, so this one's may not be real.", "This is the lowest state found from eight collinear starts. The list's distances and energies, per Co, are from rougher runs with fewer k-points, on the structure relaxed from parallel spins. With the two compared states relaxed and with the full k-points, this state lies 16.1 meV per Co below parallel spins. The list leaves out the state without moments, which lies at 0.0."]}}